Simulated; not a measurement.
{"material": "amorphous SiO₂/largely crystalline HfO₂ with an oxide layer of 75% Th and 25% Ge", "family": "dipole layers between amorphous silica and largely crystalline hafnia", "design": {"dopant": "Ge", "codopant": "Th", "share": 75}, "added_cations_1e14_per_cm2": {"Ge": 1.81, "Th": 5.44}, "method": "Learned potentials made this structure. NEP89 quenched the two films, and PET-MAD relaxed them, and then, with every mass set to 25 u, melted the middle of the stack at 5000 K, held it at 3200 K for 4.5 ps, cooled it to 1400 K in 9 ps and then to 100 K, and relaxed it. r²SCAN at 500 eV (PAW, Γ point, dipole correction) then relaxed it for up to 12 steps, towards 0.12 eV/Å. Atoms tagged 0 stayed where the potentials put them, and those tagged 2 moved as one body. The undoped stacks' and crystalline oxides' values were calculated beforehand in the DFT code, with the same PAW files. A threshold shift is the vacuum step of a blank, which is the same stack with a layer of HfO₂, less this stack's.", "check_against_measurements": "This method missed its check: for six elements, differences between mean shifts were 0.32 V off, where 0.25 was allowed and predicting no change gives 0.44. That supports a large change's direction, and not its size. The other quantities are unchecked. No measured shift was compared for Ge. No measured shift was compared for Th.", "limits": "There is no silicon channel, gate metal or fixed charge, and the layer was put at the interface by hand. The potentials have no explicit long-range electrostatics. PET-MAD's energies favour large dipoles more than r²SCAN's do, so it probably exaggerates differences between layers. The slab's free faces can set its gap. The melt's height is fixed by an assumed volume for each oxide, which the added thickness mostly repeats.", "note": "This is one small glass. Its step scatters from glass to glass by 0.6 to 1.2 V, depending on the layer, so only the mean of many is a prediction. A state's shares are as the DFT code divides it among the atoms, and another division would give other shares.", "zero_of_the_shifts": "The blank only adds HfO₂ to HfO₂, which should shift nothing, yet its vacuum step lies 0.26 ± 0.05 V from that of the stack with no layer, for an unknown cause. So the zero of these shifts is unsure by about that much, and those from the blank were mostly more negative than the measured ones.", "threshold_shift_of_all_cells_V": {"mean": -0.305, "standard_error": 0.062, "cells": 126, "mean_from_the_stack_with_no_layer": -0.036}, "r2SCAN": {"vacuum_step_hafnia_less_silica_eV": -1.6, "slab_gap_eV": 4.224, "highest_filled_state_shares": {"Si": 0.01, "O": 0.94, "Hf": 0.02, "Th": 0.03, "Ge": 0.0}, "lowest_empty_state_shares": {"Si": 0.0, "O": 0.46, "Hf": 0.48, "Th": 0.03, "Ge": 0.03}, "threshold_shift_V": 0.127, "largest_force_left_eV_per_angstrom": 0.074, "dopants": {"Ge": {"effective_coordination_number": 3.93, "oxygen_bond_angstrom": 1.752, "share_of_its_oxygens_on_Si": 0.14, "share_of_its_oxygens_on_Hf": 0.43}, "Th": {"effective_coordination_number": 6.0, "oxygen_bond_angstrom": 2.358, "share_of_its_oxygens_on_Si": 0.6, "share_of_its_oxygens_on_Hf": 0.47}}, "Si_O_Si_bridges": 39, "oxygens_on_one_Si": 18, "O_O_bonds": 0}, "structure_from_the_learned_potentials": {"cell_angstrom": [10.5, 10.5, 29.0], "elements": "Si Si O O O O O Si O O Si O O O Si O O O Si O O Si Si O O O O Si O O O O Si O Si O Si O Si O O O O O Si O Si Si Si O O Si Si O O O O O O Si O O O O O Si O Si Si O Si O O O O Hf O Hf Hf Hf O O O O O O Hf Hf Hf O O O Hf Hf Hf O O O O O Hf O O O O Hf Hf O O Hf O Hf O O O Hf Hf O O O Hf Hf O O Hf O Hf Hf O Hf O Hf O O O O O O O O O O O O Th Th O Th O Ge O O O O O O Th O Ge O O O Th Th O O O O", "tags": "000111010100000011001001000110110001111011011111100000000101101100010110222122122112112112122112112122221111222212121212121111222122111111112222111111111111111111111111", "positions_angstrom": [[7.484, 8.54, 5.967], [7.099, 0.85, 5.955], [1.597, 6.34, 5.624], [5.227, 0.702, 11.906], [4.344, 6.53, 11.01], [8.963, 10.255, 11.815], [4.735, 9.194, 8.633], [1.409, 9.169, 10.941], [6.748, 2.186, 5.089], [9.89, 2.556, 11.248], [2.865, 2.581, 6.092], [6.34, 3.605, 7.2], [8.898, 7.745, 6.014], [1.711, 3.65, 5.655], [1.023, 4.974, 6.266], [5.766, 0.5, 6.855], [1.512, 4.263, 12.565], [1.759, 2.164, 14.13], [5.43, 6.338, 5.73], [4.28, 2.982, 5.452], [6.814, 2.493, 10.84], [6.027, 9.98, 8.105], [9.657, 0.68, 7.786], [9.909, 4.438, 9.437], [5.428, 6.012, 7.346], [2.886, 7.628, 7.581], [1.308, 4.886, 7.868], [2.011, 3.756, 14.04], [1.119, 5.965, 10.403], [9.919, 5.189, 6.074], [6.451, 0.32, 9.438], [9.626, 5.398, 12.213], [6.574, 5.019, 7.982], [10.076, 2.051, 8.58], [5.82, 3.424, 5.659], [1.695, 2.861, 9.918], [5.722, 1.355, 10.494], [4.36, 1.115, 14.52], [0.703, 5.613, 11.982], [6.456, 7.503, 5.301], [4.27, 1.782, 9.839], [6.166, 7.073, 13.984], [7.07, 8.876, 7.515], [1.736, 9.411, 12.494], [5.006, 5.135, 10.511], [6.372, 5.073, 9.585], [6.556, 6.053, 15.215], [5.622, 0.846, 13.472], [9.706, 9.863, 10.455], [3.097, 2.569, 7.691], [2.08, 8.963, 5.495], [1.762, 10.338, 6.326], [2.645, 7.499, 5.977], [8.332, 1.097, 6.975], [2.472, 10.2, 7.769], [7.482, 9.965, 5.155], [10.321, 6.966, 8.025], [2.603, 8.737, 10.0], [4.007, 6.961, 5.287], [0.408, 5.671, 8.983], [0.721, 0.17, 10.597], [2.395, 1.121, 5.571], [9.25, 10.088, 8.933], [3.882, 4.296, 9.692], [0.201, 0.15, 6.655], [9.241, 6.435, 6.904], [7.943, 5.784, 7.595], [0.052, 2.956, 9.813], [3.154, 8.936, 8.503], [10.476, 8.409, 10.646], [3.207, 2.876, 9.279], [5.884, 4.93, 5.003], [5.657, 4.198, 21.981], [5.659, 7.699, 21.974], [8.185, 0.705, 22.175], [0.552, 7.579, 19.701], [8.182, 7.703, 22.172], [4.401, 0.698, 23.558], [5.32, 0.378, 19.907], [9.65, 4.201, 23.57], [2.931, 7.695, 22.165], [4.123, 1.895, 19.83], [1.626, 5.931, 20.386], [0.41, 0.711, 21.977], [7.406, 2.291, 16.444], [3.698, 9.63, 16.63], [4.402, 4.196, 23.564], [7.971, 2.283, 18.566], [2.805, 0.606, 15.751], [5.69, 2.45, 23.938], [6.591, 0.688, 18.426], [0.406, 4.199, 21.987], [9.651, 7.702, 23.559], [8.29, 6.201, 18.161], [1.349, 8.247, 14.158], [3.251, 2.444, 23.993], [1.156, 9.488, 20.239], [1.756, 1.005, 18.102], [0.442, 9.453, 23.921], [9.249, 2.908, 13.883], [1.819, 9.449, 22.454], [0.408, 7.697, 21.976], [2.935, 0.702, 22.168], [3.252, 9.446, 23.979], [7.818, 9.605, 16.495], [0.505, 0.84, 19.674], [5.747, 4.351, 19.693], [4.524, 6.11, 19.23], [8.501, 5.957, 23.992], [9.654, 0.703, 23.562], [5.661, 0.709, 21.979], [1.815, 2.449, 22.467], [6.743, 7.684, 18.294], [5.69, 9.45, 23.926], [1.619, 2.547, 20.292], [7.067, 5.951, 22.463], [2.921, 2.65, 18.472], [8.182, 4.202, 22.184], [1.389, 4.075, 18.078], [3.252, 5.952, 23.99], [5.624, 7.605, 19.943], [7.069, 9.453, 22.462], [9.67, 5.332, 17.018], [7.343, 4.334, 18.364], [7.89, 9.468, 18.389], [6.817, 2.557, 20.241], [4.399, 7.696, 23.553], [1.814, 5.946, 22.466], [8.503, 9.452, 23.99], [0.383, 4.327, 19.934], [0.441, 5.953, 23.938], [7.066, 2.453, 22.469], [1.732, 7.508, 18.103], [9.214, 0.473, 18.813], [6.888, 9.408, 20.359], [3.243, 2.432, 16.482], [6.904, 5.956, 20.341], [9.642, 2.782, 19.562], [9.646, 5.851, 19.685], [4.408, 9.141, 19.386], [8.503, 2.451, 23.997], [5.69, 5.95, 23.93], [0.442, 2.448, 23.94], [2.931, 4.198, 22.181], [8.014, 8.802, 14.534], [3.662, 7.559, 17.262], [4.748, 3.661, 18.058], [7.828, 3.832, 12.305], [1.644, 6.737, 12.758], [8.754, 2.043, 15.342], [5.523, 4.642, 12.001], [3.59, 4.191, 14.167], [6.316, 9.983, 13.898], [7.689, 6.756, 16.092], [6.505, 2.2, 13.758], [5.144, 5.722, 15.993], [4.127, 6.255, 13.195], [6.924, 4.614, 14.548], [0.301, 4.121, 16.645], [9.162, 0.493, 14.625], [1.221, 4.535, 15.238], [9.354, 8.065, 18.635], [0.152, 1.083, 12.922], [5.282, 3.255, 15.691], [9.984, 2.546, 16.579], [10.009, 7.891, 14.46], [2.968, 7.389, 15.019], [1.322, 10.145, 14.882]]}, "structure_after_r2SCAN": {"cell_angstrom": [10.5, 10.5, 29.0], "elements": "Si Si O O O O O Si O O Si O O O Si O O O Si O O Si Si O O O O Si O O O O Si O Si O Si O Si O O O O O Si O Si Si Si O O Si Si O O O O O O Si O O O O O Si O Si Si O Si O O O O Hf O Hf Hf Hf O O O O O O Hf Hf Hf O O O Hf Hf Hf O O O O O Hf O O O O Hf Hf O O Hf O Hf O O O Hf Hf O O O Hf Hf O O Hf O Hf Hf O Hf O Hf O O O O O O O O O O O O Th Th O Th O Ge O O O O O O Th O Ge O O O Th Th O O O O", "tags": "000111010100000011001001000110110001111011011111100000000101101100010110222122122112112112122112112122221111222212121212121111222122111111112222111111111111111111111111", "positions_angstrom": [[7.484, 8.54, 5.967], [7.099, 0.85, 5.955], [1.597, 6.34, 5.624], [5.286, 0.753, 11.851], [4.411, 6.589, 10.878], [8.985, 10.25, 11.84], [4.735, 9.194, 8.633], [1.404, 9.189, 10.904], [6.748, 2.186, 5.089], [9.932, 2.572, 11.195], [2.865, 2.581, 6.092], [6.34, 3.605, 7.2], [8.898, 7.745, 6.014], [1.711, 3.65, 5.655], [1.023, 4.974, 6.266], [5.766, 0.5, 6.855], [1.611, 4.356, 12.392], [1.924, 2.314, 14.013], [5.43, 6.338, 5.73], [4.28, 2.982, 5.452], [6.857, 2.541, 10.717], [6.027, 9.98, 8.105], [9.657, 0.68, 7.786], [9.949, 4.464, 9.446], [5.428, 6.012, 7.346], [2.886, 7.628, 7.581], [1.308, 4.886, 7.868], [2.181, 3.9, 13.849], [1.204, 6.058, 10.328], [9.919, 5.189, 6.074], [6.483, 0.312, 9.421], [9.728, 5.538, 12.122], [6.574, 5.019, 7.982], [10.076, 2.051, 8.58], [5.82, 3.424, 5.659], [1.734, 2.857, 9.904], [5.769, 1.392, 10.434], [4.488, 1.338, 14.425], [0.805, 5.737, 11.91], [6.456, 7.503, 5.301], [4.303, 1.787, 9.801], [6.516, 7.162, 13.612], [7.07, 8.876, 7.515], [1.794, 9.516, 12.424], [5.044, 5.158, 10.472], [6.424, 5.084, 9.577], [6.838, 6.195, 14.899], [5.713, 0.945, 13.401], [9.692, 9.873, 10.455], [3.097, 2.569, 7.691], [2.08, 8.963, 5.495], [1.762, 10.338, 6.326], [2.645, 7.499, 5.977], [8.332, 1.097, 6.975], [2.472, 10.2, 7.769], [7.482, 9.965, 5.155], [10.321, 6.966, 8.025], [2.604, 8.736, 9.992], [4.007, 6.961, 5.287], [0.434, 5.702, 8.968], [0.708, 0.177, 10.533], [2.395, 1.121, 5.571], [9.235, 10.088, 8.93], [3.924, 4.304, 9.666], [0.201, 0.15, 6.655], [9.241, 6.435, 6.904], [7.943, 5.784, 7.595], [0.1, 2.976, 9.773], [3.154, 8.936, 8.503], [10.472, 8.422, 10.651], [3.244, 2.885, 9.264], [5.884, 4.93, 5.003], [5.954, 4.437, 21.699], [5.956, 7.938, 21.693], [8.481, 0.944, 21.893], [0.832, 7.807, 19.384], [8.478, 7.942, 21.89], [4.697, 0.937, 23.276], [5.614, 0.608, 19.642], [9.947, 4.44, 23.288], [3.227, 7.934, 21.884], [4.4, 2.101, 19.53], [1.894, 6.153, 20.109], [0.707, 0.95, 21.695], [7.576, 2.478, 16.238], [3.948, 9.888, 16.457], [4.699, 4.435, 23.282], [8.266, 2.497, 18.305], [2.902, 0.824, 15.706], [5.987, 2.689, 23.656], [6.887, 0.913, 18.179], [0.703, 4.438, 21.705], [9.947, 7.94, 23.277], [8.54, 6.452, 17.87], [1.497, 8.391, 14.105], [3.548, 2.683, 23.711], [1.41, 9.725, 19.944], [2.015, 1.248, 17.797], [0.739, 9.692, 23.639], [9.44, 3.068, 13.717], [2.116, 9.688, 22.172], [0.705, 7.936, 21.695], [3.231, 0.94, 21.886], [3.548, 9.685, 23.697], [8.013, 9.774, 16.205], [0.77, 1.078, 19.391], [6.05, 4.593, 19.411], [4.813, 6.357, 18.972], [8.798, 6.195, 23.71], [9.951, 0.941, 23.28], [5.958, 0.948, 21.697], [2.111, 2.688, 22.185], [6.982, 7.928, 17.998], [5.987, 9.688, 23.644], [1.91, 2.781, 20.014], [7.363, 6.19, 22.182], [3.184, 2.942, 18.237], [8.479, 4.441, 21.902], [1.594, 4.302, 17.821], [3.549, 6.19, 23.708], [5.915, 7.851, 19.676], [7.366, 9.692, 22.18], [9.905, 5.604, 16.719], [7.622, 4.56, 18.098], [8.168, 9.695, 18.072], [7.099, 2.792, 19.978], [4.696, 7.935, 23.272], [2.111, 6.185, 22.184], [8.8, 9.691, 23.708], [0.625, 4.565, 19.674], [0.738, 6.192, 23.656], [7.363, 2.691, 22.187], [2.018, 7.729, 17.821], [9.515, 0.695, 18.485], [7.188, 9.63, 20.086], [3.453, 2.702, 16.274], [7.197, 6.207, 20.065], [9.921, 2.97, 19.362], [9.916, 6.076, 19.387], [4.686, 9.383, 19.167], [8.799, 2.69, 23.716], [5.987, 6.189, 23.648], [0.739, 2.687, 23.659], [3.228, 4.436, 21.899], [8.187, 8.992, 14.208], [3.991, 7.8, 17.009], [4.978, 3.947, 17.813], [7.943, 3.916, 12.129], [1.738, 6.857, 12.694], [8.917, 2.233, 15.157], [5.591, 4.713, 11.952], [3.739, 4.355, 13.958], [6.318, 10.049, 13.86], [7.881, 6.936, 15.834], [6.678, 2.266, 13.598], [5.355, 5.933, 15.58], [4.317, 6.453, 13.085], [7.208, 4.715, 14.348], [0.483, 4.336, 16.415], [9.343, 0.668, 14.482], [1.397, 4.727, 15.011], [9.618, 8.282, 18.34], [0.33, 1.187, 12.841], [5.464, 3.431, 15.44], [10.112, 2.784, 16.433], [10.169, 8.051, 14.375], [3.205, 7.59, 14.853], [1.489, 10.308, 14.782]]}, "run_times": ["melt and quench of 2 cells with the learned potential PET-MAD, 64 runs (168 atoms): 3,576 to 6,918 s each on 4 vCPUs (AMD EPYC, Intel Xeon).", "r²SCAN relaxation, 127 runs (168 atoms): 183 to 1,219 s each on 16 vCPUs (AMD EPYC, Intel Xeon).", "HSE06 single point, 4 runs (168 atoms): 518 to 1,259 s each on 16 vCPUs (AMD EPYC, Intel Xeon)."]}